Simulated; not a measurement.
{"formula": "Cs2AgFeCl6", "space_group": "Fm-3m", "property": "electric field gradients and quadrupole couplings", "method": {"name": "r²SCAN+U+rVV10 (U = 2.5 eV on Fe)", "program": "dft", "known_error": "In our tests on 74 crystals, none a known magnet or with a U, 83 quadrupole couplings lay typically 10% from the measured ones, but small ones can be far off, and in four salts with nearly degenerate d orbitals Fe's Mössbauer splittings were mostly 1.6 to 3 times too large."}, "notes": ["The gradients are for atoms at rest. Vzz is the tensor's principal value of largest size. A coupling is the size of eQVzz/h, for the isotope's tabulated quadrupole moment Q (Stone, IAEA, INDC(NDS)-0833, 2021).", "The remaining notes are on the crystal's structure and ground state.", "In our tests on five chlorides and bromides, the gap in r²SCAN with a U was up to 1.5 eV too narrow.", "r²SCAN+U+rVV10 can choose the wrong magnetic order, or give one to a crystal that really has none."], "caution": "The crystal's structure or ground state is in some doubt; see the notes after the results.", "values": {"sites": {"Cs": {"Vzz_1e21_V_per_m2": -0.05, "asymmetry": 0.0, "isotope": "133Cs", "quadrupole_coupling_size_MHz": 0.0042, "highest_NQR_line_MHz": 0.0009}, "Ag": {"Vzz_1e21_V_per_m2": -0.108, "asymmetry": 0.0}, "Fe": {"Vzz_1e21_V_per_m2": 0.194, "asymmetry": 0.0}, "Cl": {"Vzz_1e21_V_per_m2": 14.6, "asymmetry": 0.0, "Vzz_axis": "along ⟨100⟩", "isotope": "35Cl", "quadrupole_coupling_size_MHz": 28.8, "highest_NQR_line_MHz": 14.4}}}, "structure": {"cell": {"a": 10.191}, "sites": [["Cs", "8c", 0.25, 0.25, 0.25], ["Ag", "4a", 0, 0, 0], ["Fe", "4b", 0.5, 0.5, 0.5], ["Cl", "24e", 0.2636, 0, 0]], "relaxed_in": "r²SCAN+U+rVV10 (U = 2.5 eV on Fe)", "starting_structure": "a calculated one from the Alexandria database"}, "ground_state": {"method": "r²SCAN+U+rVV10", "program": "dft", "energy_above_hull_meV_per_atom": 0, "magnetic_order": "antiferromagnetic"}, "notes_on_the_results": {"notes": ["Among the atoms of Cl, Vzz lies along 3 different directions.", "By Löwdin's projections, Cl's p orbital along the axis of Vzz holds 1.73 electrons, and the two across it 1.88 each on average. These counts move charge from anions to cations, so they compare only between sites with like neighbours, and to about 0.03 electron. In our tests an imbalance of under 0.2 electron followed the gradient poorly.", "The gradients are those of the magnetic state, whose order, uneven filling of the orbitals or slight distortion can give a site a gradient or an asymmetry that the structure's symmetry forbids. Where it makes a site's atoms differ, the largest is given. Vzz runs from +13.8 to +14.6 at Cl. An NQR line leaves out the hyperfine field of that order, which would split it.", "The remaining notes are on the crystal's structure and ground state.", "In its magnetic order, a distortion strains the crystal by up to 0.5% and shifts atoms by up to 0.02 Å, which is averaged out in the structure that is given."]}, "run_times": {"this_property": ["r²SCAN+U+rVV10 single point with electric field gradients (20 atoms, 72 k-points, spin-polarised): 28 s on 16 vCPUs (Intel Xeon).", "r²SCAN+U+rVV10 single point (20 atoms, 72 k-points, spin-polarised): 34 s on 16 vCPUs (Intel Xeon).", "Together these used 17 vCPU-minutes."]}}